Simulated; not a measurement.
{"formula": "NH4FeCl3", "space_group": "P1", "property": "orbital make-up of the electronic states", "method": {"name": "r²SCAN+U+rVV10 (U = 2.5 eV on Fe), with Löwdin's projections of the states", "program": "our DFT code", "known_error": "In our tests on eleven compounds of Cr to Ni, VASP's U, which acts on other orbitals than our DFT code's, gave the d states 1 to 9 points more of the valence edge, in one made the lowest empty state another band's, and moved the d states' centre up by up to 0.4 eV and the anion's p down by up to 0.6 in the five where those were compared, while another choice of orbitals often changes a share by 10 to 60% of itself."}, "notes": ["Our DFT code projects the states on free atoms' orbitals, made orthogonal by Löwdin's method, and our own script averages over energy, so counts and shares are approximate.", "A shell's centre is the mean energy of the middle 80% of its filled states, over all its element's atoms, and its marks are the means around their 10% and 90% points. Its count includes its share of the bonds, so a formally empty shell has one too.", "What a shell has below the lowest energy that is counted, as in the 2s bands of N, O and F, is left out, so its count can be short.", "Energies are from the valence-band top, and states are counted down to −12 eV. A shell may have gaps between its marks, so its centre is a mean and needn't be a level. Weight in a distant band can pull a mark far out, and the centre too.", "The U lowers the filled states of the shell that it acts on and raises the empty ones, so these figures depend on its size.", "The shares of the highest filled and the lowest empty state are means over any states that are degenerate with them. Those within 0.3 eV can differ, since a flatter band nearby can outweigh that state.", "The rest of the states lies in shells that aren't named, such as most elements' outer s, or in no orbital, as between the atoms. Most metals' empty p shells aren't projected on, so their neighbours' counts and shares take in part of that weight.", "The remaining notes are on the crystal's structure and ground state.", "In our tests on five chlorides and bromides, the gap in r²SCAN with a U was up to 1.5 eV too narrow.", "r²SCAN+U+rVV10 can choose the wrong magnetic order, or give one to a crystal that really has none.", "With a U, an order of the d orbitals can distort a crystal far more than it really does."], "caution": "The crystal's structure or ground state is in some doubt; see the notes after the results.", "values": {"filled_shells": {"N 2p": {"electrons_per_atom": 4.2, "centre_eV": -8.83, "lower_mark_eV": -8.9, "upper_mark_eV": -8.4}, "H 1s": {"electrons_per_atom": 0.4, "centre_eV": -8.83, "lower_mark_eV": -8.9, "upper_mark_eV": -8.1}, "Fe 3d": {"electrons_per_atom": 6.2, "centre_eV": -3.81, "lower_mark_eV": -5.5, "upper_mark_eV": -0.6}, "Cl 3p": {"electrons_per_atom": 5.6, "centre_eV": -2.82, "lower_mark_eV": -4.7, "upper_mark_eV": -1.5}}, "shares_within_0.3_eV_of_the_valence_band_top_percent": {"Fe 3d": 87, "Cl 3p": 12, "the rest": 1}, "shares_within_0.3_eV_of_the_conduction_band_bottom_percent": {"Fe 3d": 92, "Cl 3p": 5, "the rest": 3}, "shares_of_the_highest_filled_state_percent": {"Fe 3d": 89, "Cl 3p": 10, "the rest": 1}, "shares_of_the_lowest_empty_state_percent": {"Fe 3d": 91, "Cl 3p": 5, "the rest": 3}}, "structure": {"cell": {"a": 6.003, "b": 6.937, "c": 6.94, "alpha": 60.82, "beta": 87.74, "gamma": 87.46}, "sites": [["N", "1a", 0, 0, 0], ["N", "1a", 0.4901, 0.3248, 0.3237], ["H", "1a", 0.1703, 0.9979, 0.982], ["H", "1a", 0.3677, 0.2325, 0.4324], ["H", "1a", 0.4678, 0.3361, 0.1717], ["H", "1a", 0.4871, 0.4799, 0.3094], ["H", "1a", 0.6417, 0.2474, 0.3822], ["H", "1a", 0.9367, 0.1361, 0.8641], ["H", "1a", 0.9425, 0.8576, 0.0105], ["H", "1a", 0.9587, 0.0079, 0.1417], ["Fe", "1a", 0.2196, 0.6602, 0.6626], ["Fe", "1a", 0.7195, 0.6625, 0.6608], ["Cl", "1a", 0.4412, 0.848, 0.7998], ["Cl", "1a", 0.4802, 0.332, 0.8479], ["Cl", "1a", 0.4883, 0.7978, 0.3353], ["Cl", "1a", 0.9487, 0.5296, 0.9854], ["Cl", "1a", 0.9578, 0.9948, 0.4738], ["Cl", "1a", 0.9966, 0.4769, 0.5206]], "relaxed_in": "r²SCAN+U+rVV10 (U = 2.5 eV on Fe)", "starting_structure": "a calculated one from the Open Quantum Materials Database"}, "ground_state": {"method": "r²SCAN+U+rVV10", "program": "our DFT code", "energy_above_hull_meV_per_atom": 0, "magnetic_order": "antiferromagnetic"}, "notes_on_the_results": {"notes": ["The remaining notes are on the crystal's structure and ground state.", "The crystal's relaxation began in space group P6_3 with 18 atoms in the primitive cell, and didn't keep that symmetry.", "The electrons with a U may settle in several states, and this is the lowest that a search found in this cell."]}, "run_times": {"this_property": ["Our DFT code, r²SCAN+U+rVV10 single point with density of states (36 atoms, 60 k-points, 400-point k-mesh for the density of states, spin-polarised): 9.3 min on 16 vCPUs (Intel Xeon)."]}}